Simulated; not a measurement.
{"property": "XPS core-level shifts at a defect", "host": "SiGe, ordered as zinc blende (the real alloy is random)", "formula": "SiGe", "space_group": "F-43m", "defect": "Rh on a site of Si", "symbol": "Rh_Si(+1)", "charge": 1, "series": ["Core-level shifts of Rh in SiGe, ordered as zinc blende (the real alloy is random)", "Core-level shifts of the host's atoms around a guest on a site of Si in SiGe, ordered as zinc blende (the real alloy is random)"], "method": "Every value is calculated by DFT, and not measured, in the plane-wave PAW program VASP 6.6.1. The cell has 216 sites, on a lattice from r²SCAN in our DFT code, with one mean-value k-point, a cutoff of 410 eV, a finer grid for the density than usual and the PAW files Ge_GW, Rh_pv and Si_GW. The Ge that gets a hole has Ge_d_GW instead, whose d shell is in the valence, both with the hole and without, but not in the relaxation or the table of atoms. The start is the lowest state of this charge in an earlier search of many sites, shapes and spins, in r²SCAN and HSE06. Its relaxation is in the meta-GGA r²SCAN, as a closed shell. That state's bonds, charges and core levels are used to choose at most three atoms, within 5.5 Å of the defect. On that structure, r²SCAN, the screened hybrid HSE06 and the GGA PBEsol give each one's binding energy as the difference of two total energies (ΔSCF), without and with a whole core hole. Its electron leaves the cell, the valence electrons relax, and the atoms and the other core electrons are held. The hole has no spin, and there is no spin–orbit coupling. Such an energy holds a constant of the PAW file, so only its shift is given, from a reference in the same supercell. Our own code aligns each cell with the perfect one by its far atoms' core levels, and takes out the potential of a charged defect's images, as Kumagai and Oba's point charges (Phys. Rev. B 89, 195205) in the crystal's calculated static permittivity. Bader charges are from critic2, with the smooth valence density summed in the whole density's basins, so they can differ from all-electron ones. The warm-ups start from neutral atoms' density, which in a charged cell draws a harmless warning from VASP's mixer (BRMIX).", "definitions": "A positive shift is to a higher binding energy. It's that between two peaks of one sample, with one Fermi level, in the limit of few defects. A defect that moves the Fermi level also moves all the peaks together, which isn't counted. A charged defect's own potential is counted, with no screening by free carriers or by a nearby defect of the other sign. The initial-state part is from the Kohn–Sham core level in the ground state, and the screening part is the rest, which is negative where the electrons screen the hole better than at the reference. The final state is the one that an SCF with a closed shell reached, and there are no satellites, widths or intensities. Few atoms lie beside a dilute defect, so a shift doesn't show that its peak could be seen. A small v is a vacancy.", "lab_check": "This method missed its lab check, whose mark was a mean miss of 25%. On 36 shifts of a host's atom with one or two known bonds changed, r²SCAN's mean miss was 0.63 eV, or 56% of the measured shifts' mean size (59% in HSE06 and 52% in PBEsol). Of the 34 that were measured at 0.3 eV or more, it gave 33 the right sign and 1 almost no shift, but it gave the smaller shift of Si–H in silicon the wrong sign. All are lines of O, C, Si, Ge or As, so no metal's line was checked, and none was measured at a lone defect in a bulk crystal. They are of the same bond at a surface, at an interface or in a film, where its strain, screening and charge differ. Our shift was too large in 13 of the 14 where our defect was charged (mostly O–H), and too small in 15 of the 22 where it was neutral. On 6 shifts between two forms of a guest, mostly in heavily doped or implanted samples, r²SCAN's mean miss was 2.55 eV (89%), with every sign right. Most of that miss is from two shifts in SiO₂ between forms of opposite charge, which it made about 2.5 times too large.", "known_error": "In our tests in r²SCAN, a cell about twice as large moved 35 shifts at 16 charged defects by a mean 0.02 eV (1.5% of their mean size) and at most 0.08, and 12 shifts at 6 neutral ones by a mean 0.04 eV (6%) and at most 0.15, at a deep defect in silicon. A cutoff of 600 eV with harder PAW files for the light elements moved 20 shifts by a mean 0.01 eV (0.7%). Like atoms' core levels in the perfect cells differ by up to 0.04 eV, and mostly by under 0.01, so a shift of under 0.1 eV means little. Searching 47 defects again, with three times the random moves, found a state that was over 0.1 eV lower at 5 of their 154 stable charges (3%), all in oxides.", "notes": ["Of the reference Rh_Si(-1): In the search for starts, the same atoms had a lower state as another defect, so this one is metastable.", "With one k-point, atoms that should be alike beside a deep defect in silicon can differ in their places and shifts, and the most shifted of them is the one given. This host's narrow gap probably gives it the same error.", "In our tests on a few gas molecules, the frozen core of this PAW file for Si made Si 2p shifts about 10% larger than all-electron ΔSCF's in PySCF with bonds to F or Cl, and about 20% with bonds to O."], "lines": [{"line": "Rh 3d", "atom": "Rh1", "which": "the defect's own Rh", "neighbours_in_r²SCAN": "4 Ge at 2.39 Å", "against": "the line of Rh_Si(-1) in the same crystal", "note": "With the hole the far atoms feel only part of the charge that they do of a hole in the perfect crystal (57% in r²SCAN). So some charge may have fallen towards that hole, or another final state may lie close by, and this shift is less sure.", "shift_eV": {"r²SCAN": 0.93}, "no_value": {"HSE06": "With the core hole, the far atoms feel about half of the usual charge or less, by a rough test of ours. So unless a filled defect level is only polarised, the valence band may have given the defect much of an electron, leaving a hole spread over the cell, whose energy this cell can't give.", "PBEsol": "With the core hole, the far atoms feel about half of the usual charge or less, by a rough test of ours. So unless a filled defect level is only polarised, the valence band may have given the defect much of an electron, leaving a hole spread over the cell, whose energy this cell can't give."}, "parts_in_r²SCAN_eV": {"initial_state": 1.06, "screening": -0.13}, "alignment_and_images_included_in_r²SCAN_eV": 0.36, "reference_sites_in_r²SCAN": [{"neighbours": "4 Ge at 2.34 to 2.36 Å", "Bader_charge_e": -0.51}]}, {"line": "Ge 2p", "atom": "Ge2", "which": "the Ge whose bonds the defect changes most, or one of several such, which is on or near a site of its own, 2.4 Å from the nearest part of the defect", "neighbours_in_r²SCAN": "1 Rh at 2.39 Å and 3 Si at 2.42 Å", "against": "the line of Ge in the perfect crystal", "note": "With the hole the lowest empty level lies only 0.16 eV in r²SCAN and 0.05 eV in PBEsol above the highest filled one, at this k-point, and the far atoms feel only part of the charge that they do of a hole in the perfect crystal (72% in HSE06). So some charge may have fallen towards that hole, or another final state may lie close by, and this shift is less sure.", "shift_eV": {"r²SCAN": 0.19, "HSE06": 0.26, "PBEsol": 0.16}, "agreement_between_methods": "The three methods agree on the sign. They span 0.10 eV, or 49% of their mean size.", "parts_in_r²SCAN_eV": {"initial_state": 0.29, "screening": -0.1}, "alignment_and_images_included_in_r²SCAN_eV": 0.16, "reference_sites_in_r²SCAN": [{"neighbours": "4 Si at 2.40 Å", "Bader_charge_e": -0.35}]}, {"line": "Si 2p", "atom": "Si9", "which": "of the Si at and around the defect, the one with the largest initial-state shift, which is on or near a site of its own, 3.9 Å from the nearest part of the defect", "neighbours_in_r²SCAN": "4 Ge at 2.40 to 2.42 Å", "against": "the line of Si in the perfect crystal", "shift_eV": {"r²SCAN": 0.18, "HSE06": 0.21, "PBEsol": 0.16}, "agreement_between_methods": "The three methods agree on the sign. They span 0.05 eV, or 27% of their mean size.", "parts_in_r²SCAN_eV": {"initial_state": 0.22, "screening": -0.04}, "alignment_and_images_included_in_r²SCAN_eV": 0.16, "reference_sites_in_r²SCAN": [{"neighbours": "4 Ge at 2.40 Å", "Bader_charge_e": 0.35}]}], "structure_in_r²SCAN": {"shape": "One Rh lies on a 4-fold site of Si, with 4 Ge at 2.39 Å.", "largest_force_eV_per_Å": 0.03, "triplet_above_the_closed_shell_at_this_structure_and_k_point_eV": 0.66, "nearest_and_most_shifted_atoms": {"columns": "atom, x, y and z (Å from the defect's middle), and initial-state shift (eV; Ge 2p, Rh 3d and Si 2p) from its own site in the perfect crystal, or for one of the defect's own atoms from its reference. The initial-state shifts of Ge are rough here, with the d shell frozen, which has moved them by up to 0.6 eV, or more than their size", "rows": ["Rh1 0.000 0.000 0.000 +1.06", "Ge2 1.378 -1.377 1.379 +0.35", "Ge3 -1.365 1.366 1.409 +0.30", "Ge4 1.409 1.367 -1.365 +0.30", "Ge5 -1.366 -1.409 -1.366 +0.30", "Si6 -2.753 -0.003 -2.753 +0.21", "Si7 0.003 2.754 -2.753 +0.21", "Si8 -2.753 2.754 0.004 +0.21", "Si9 2.792 -0.038 -2.756 +0.22", "Si10 0.038 -2.792 -2.756 +0.22", "Si11 -2.756 -2.792 0.039 +0.22", "Si12 -2.756 -0.037 2.793 +0.22", "Si13 2.793 2.758 0.039 +0.22", "Si14 0.039 2.757 2.793 +0.22", "Si15 2.783 -2.782 -0.001 +0.21", "Si16 -0.002 -2.782 2.784 +0.21"]}, "references": {"Rh_Si(-1)": "One Rh lies on a 4-fold site of Si, with 4 Ge at 2.34 to 2.36 Å."}, "primitive_cell_Å": ["2.7734 -2.7734 0.0000", "-2.7734 0.0000 -2.7734", "2.7734 2.7734 0.0000"], "supercell_matrix": [[3, 6, 3], [3, 0, 3], [3, 0, -3]], "nearest_image_Å": 16.6}, "run_times": ["r²SCAN relaxation in VASP, with core levels and a triplet's single point, 2 runs (216 atoms): 882 to 2,030 s each on 16 vCPUs (AMD EPYC).", "r²SCAN relaxation of the perfect cell in VASP, with core levels (216 atoms): 697 s on 16 vCPUs (AMD EPYC).", "r²SCAN single point in VASP, and its Bader charges in critic2, 3 runs (216 atoms): 822 to 859 s each on 16 vCPUs (AMD EPYC).", "r²SCAN single points without a core hole and with each, in VASP, from a semilocal warm-up, 5 runs (216 atoms): 731 to 1,886 s each on 16 vCPUs (AMD EPYC, Intel Xeon).", "HSE06 single point without a core hole, in VASP, from a semilocal warm-up, 5 runs (216 atoms): 1,588 to 2,319 s each on 16 vCPUs (AMD EPYC, Intel Xeon).", "HSE06 single point with a core hole, in VASP, from a semilocal warm-up, 6 runs (216 atoms): 1,481 to 2,691 s each on 16 vCPUs (AMD EPYC, Intel Xeon).", "PBEsol single points without a core hole and with each, in VASP, from a semilocal warm-up, 5 runs (216 atoms): 280 to 818 s each on 16 vCPUs (AMD EPYC, Intel Xeon).", "PBEsol single point without a core hole, in VASP, from a semilocal warm-up (216 atoms): 227 s on 16 vCPUs (Intel Xeon)."]}